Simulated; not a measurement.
{"formula": "LiNbO3", "space_group": "R3c", "property": "band gap", "method": {"name": "HSE06, without phonons or spin–orbit coupling, but for the values that name the coupling", "program": "dft"}, "notes": ["HSE06's band edges were sought on its k-mesh, at points where the ground state's bands lie at or near their edges, and where its own levels pointed to a narrower gap. So a place that symmetry doesn't fix is usually taken from those bands, and is only rough.", "Coordinates of k are in the reciprocal axes of the conventional cell."], "structure": {"cell": {"a": 5.138, "c": 13.885}, "sites": [["Li", "6a", 0, 0, 0], ["Nb", "6a", 0, 0, 0.218], ["O", "18b", 0.0448, 0.3436, 0.281]], "relaxed_in": "r²SCAN", "starting_structure": "a calculated one from the Materials Project"}, "values": {"band_gap_eV": 5.03, "gap_type": "indirect", "valence_top_at": "near k = (0, 0, 0.43)", "conduction_bottom_at": "near k = (0.23, 0.38, 1)", "least_direct_gap_eV": 5.1, "least_direct_gap_at": "Γ", "band_gap_with_spin_orbit_eV": 4.99}, "measured": ["The measured optical gap is 3.95 eV, taking the gap as indirect, at an unstated temperature, by optical absorption, on a near-stoichiometric single crystal, taken here to be of the form with space group R3c (Bhatt et al., Physica Status Solidi A, 2012).", "A measured optical gap includes the effect of vibrations, which usually narrow it, by as much as 1 eV in the widest gaps. The exciton's binding lowers it too, and only some calculations include that. It can lie above a calculated one where the gap is indirect or forbidden, or where it is read from a Tauc plot, which depends on the kind of transition that is assumed.", "Measured: band gap 4.0 eV (approximate value).", "Measured: band gap 4.0 eV (approximate).", "Measured: band gap 4.2 eV (trigonal, single crystal).", "Measured: smallest direct gap 4.0 eV (single crystal, 298 K, direct transition).", "Measured: smallest direct gap 4.12 eV (optical absorption).", "Measured: smallest direct gap 3.8 eV (single crystal, optical absorption)."], "ground_state": {"method": "r²SCAN", "program": "dft", "energy_above_hull_meV_per_atom": 0, "band_gap_eV": 4.0, "magnetic_order": "none"}, "notes_on_the_results": {"notes": ["The gap with spin–orbit coupling is HSE06's, less the 0.04 eV that the coupling takes from the gap in r²SCAN on this structure.", "The remaining notes are on the crystal's structure and ground state.", "The crystal's relaxation began in space group P1 with 70 atoms in the primitive cell, and ended within 0.03 Å of the higher symmetry of space group R3c."], "on_the_method": {"known_error": "In our tests on 35 oxides of early transition metals to which it gave over 4 eV, HSE06's gap was always wider than the measured one, mostly an edge of absorption, by 1.0 eV on average."}}, "run_times": {"this_property": ["HSE06 single point with band energies (10 atoms, 4×4×4 k-mesh, bands at 5 k-points): 21 s on 16 vCPUs (Intel Xeon).", "r²SCAN+SOC single point with band energies (10 atoms, 108 k-points, with a search for the band edges over many further k-points): 8 s on 16 vCPUs (AMD EPYC).", "Together these used 7.7 vCPU-minutes.", "Of these, the runs added for a study of the band edges with spin–orbit coupling (methods run: r²SCAN+SOC) used 2.1 vCPU-minutes.", "A calculation may also rest on runs that weren't added for it."]}}